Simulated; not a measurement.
{"material": "amorphous Ga₂O₃ on GaP", "family": "amorphous insulators on silicon, germanium and other cubic channels", "design": {"channel": "GaP", "host": "Ga", "guest": null, "share": 0.1, "nitrogen": 0}, "what": "one periodic stack of amorphous Ga₂O₃ and GaP(001), with two interfaces", "formula": "Ga106O99P40", "method": "A stack is periodic, with two abrupt interfaces on GaP(001), and has no native oxide, interlayer, hydrogen or fixed charge. Both of the channel's faces end in Ga. The insulator has just enough extra anions to take the electrons of the faces' cut bonds. The insulator was melted and quenched between the faces by the learned potential PET-MAD, with every mass set to 25 u, under restraints that keep the channel whole, its back bonds free of anions, the anions apart and the film unpolarised. Then r²SCAN relaxed it for up to about eight steps at one k-point, with the channel's inner planes held, and lined up the two sides by the potentials at their atoms. The insulator's edges are medians over 6 cells of the glass alone, which PET-MAD quenched and r²SCAN relaxed. They are from PBE0 with 1/ε∞ of exact exchange, in one snapshot of PET-MAD's zero-point and 300 K vibrations. The channel's edges are HSE06's at r²SCAN's lattice, with the valence edge raised as spin–orbit coupling raises r²SCAN's. The code is our DFT code, but for the channel's lattice and spin–orbit shift and the glass's ε∞, which are VASP's.", "check_against_measurements": {"summary": "This method failed its check, against internal photoemission from one group on 12 channels and photoemission from seven groups on silicon. Between channels, a change in the insulator's conduction edge over the channel's valence edge was 0.68 eV off (root mean square), where 0.5 was allowed and predicting no change gives 0.70. A change of insulator was 0.69 eV off for electrons, against 0.64, and 0.87 for holes, against 0.92. Without silica, both were about twice as far off as predicting no change. Against internal photoemission, the conduction edges of insulators other than silica lay 0.5 eV too low on silicon, on average, and 0.5 eV too high on germanium. Barriers for holes were 0.7 eV too high on average, and Al₂O₃'s and HfO₂'s on silicon 0.9 to 2.3 eV too high. Nine of the alloy channels weren't compared, SiGe among them. The channel's gap, which the barrier for electrons subtracts, is unchecked, as are the density, the permittivity and the bonds.", "properties": {}}, "caveats": ["The potential feels no long-range field, and it sets where the ions near the interface end up, and so the interface's dipole. Melting eight pairs again in r²SCAN moved their mean barriers by up to 0.7 eV, and the standard errors leave that out.", "A stack has a gap if r²SCAN gives it over 0.3 eV at its one k-point. The others are averaged in, and the mean is unsound if they are the majority.", "By our own rule, a cell is partly crystallised if its cations' strongest Bragg peak is over half a perfect crystal's. Glassy ones have 0.15 to 0.4 of it, and some lie between.", "The hybrid's gaps of these glasses can miss those of real films by about 2 eV either way. Silica's is 9.9 eV against a measured 8.9 (Afanas'ev and Stesmans, 2000)."], "this_stack": {"electron_barrier_ev": -0.527, "hole_barrier_ev": 2.976, "r2scan_gap_at_one_k_point_ev": 1.637}, "mean_of_all_stacks": {"electron_barrier_ev": -0.652, "hole_barrier_ev": 3.101, "percent_with_a_gap": 100.0}, "partly_crystallised": false, "strongest_bragg_peak_of_the_cations": 0.241, "mean_atom_of_the_channel_faces": {"bonds_to_insulator_anions": 2.188, "bonds_to_insulator_cations": 0.25, "bonds_along_the_face": 0.0, "share_with_under_four_bonds": 0.0}, "largest_force_left_ev_angstrom": 0.075, "quench_ps": 14.7, "structure_from_learned_potential": {"lattice_angstrom": [[10.9, 0.0, 0.0], [0.0, 10.9, 0.0], [0.0, 0.0, 31.572]], "sites_fractional": [["Ga", 0.0337, 0.0221, 0.436], ["Ga", 0.2619, 0.2469, 0.432], ["Ga", 0.0165, 0.5131, 0.4209], ["Ga", 0.2594, 0.747, 0.4336], ["Ga", 0.5074, 0.0057, 0.4375], ["Ga", 0.7349, 0.222, 0.431], ["Ga", 0.4998, 0.4951, 0.4387], ["Ga", 0.7331, 0.7248, 0.4269], ["P", 0.1328, 0.3664, 0.3875], ["P", 0.3839, 0.1221, 0.3894], ["P", 0.1359, 0.8806, 0.3913], ["P", 0.3831, 0.6207, 0.3913], ["P", 0.6221, 0.368, 0.3918], ["P", 0.8852, 0.1225, 0.3908], ["P", 0.6249, 0.8767, 0.3907], ["P", 0.876, 0.627, 0.3838], ["Ga", 0.9994, 0.249, 0.345], ["Ga", 0.2545, 0.0023, 0.3462], ["Ga", 0.0065, 0.7582, 0.3459], ["Ga", 0.2547, 0.5016, 0.3462], ["Ga", 0.5011, 0.2498, 0.3459], ["Ga", 0.7536, 0.9985, 0.3468], ["Ga", 0.5014, 0.7505, 0.3466], ["Ga", 0.7452, 0.4949, 0.346], ["P", 0.125, 0.125, 0.3021], ["P", 0.375, 0.375, 0.3021], ["P", 0.125, 0.625, 0.3021], ["P", 0.375, 0.875, 0.3021], ["P", 0.625, 0.125, 0.3021], ["P", 0.875, 0.375, 0.3021], ["P", 0.625, 0.625, 0.3021], ["P", 0.875, 0.875, 0.3021], ["Ga", 0.0, 0.0, 0.2589], ["Ga", 0.25, 0.25, 0.2589], ["Ga", 0.0, 0.5, 0.2589], ["Ga", 0.25, 0.75, 0.2589], ["Ga", 0.5, 0.0, 0.2589], ["Ga", 0.75, 0.25, 0.2589], ["Ga", 0.5, 0.5, 0.2589], ["Ga", 0.75, 0.75, 0.2589], ["P", 0.125, 0.375, 0.2158], ["P", 0.375, 0.125, 0.2158], ["P", 0.125, 0.875, 0.2158], ["P", 0.375, 0.625, 0.2158], ["P", 0.625, 0.375, 0.2158], ["P", 0.875, 0.125, 0.2158], ["P", 0.625, 0.875, 0.2158], ["P", 0.875, 0.625, 0.2158], ["Ga", 0.0, 0.25, 0.1726], ["Ga", 0.25, 0.0, 0.1726], ["Ga", 0.0, 0.75, 0.1726], ["Ga", 0.25, 0.5, 0.1726], ["Ga", 0.5, 0.25, 0.1726], ["Ga", 0.75, 0.0, 0.1726], ["Ga", 0.5, 0.75, 0.1726], ["Ga", 0.75, 0.5, 0.1726], ["P", 0.125, 0.125, 0.1295], ["P", 0.375, 0.375, 0.1295], ["P", 0.125, 0.625, 0.1295], ["P", 0.375, 0.875, 0.1295], ["P", 0.625, 0.125, 0.1295], ["P", 0.875, 0.375, 0.1295], ["P", 0.625, 0.625, 0.1295], ["P", 0.875, 0.875, 0.1295], ["Ga", 0.0073, 0.9939, 0.0879], ["Ga", 0.2566, 0.2464, 0.0846], ["Ga", 0.0086, 0.4978, 0.0839], ["Ga", 0.2458, 0.7525, 0.0839], ["Ga", 0.5001, 0.0044, 0.085], ["Ga", 0.745, 0.2534, 0.0881], ["Ga", 0.4982, 0.502, 0.0851], ["Ga", 0.7575, 0.7415, 0.0843], ["P", 0.1467, 0.3769, 0.0395], ["P", 0.3848, 0.1328, 0.0365], ["P", 0.1181, 0.8734, 0.0402], ["P", 0.3695, 0.6241, 0.0393], ["P", 0.6203, 0.3732, 0.0445], ["P", 0.8799, 0.1267, 0.0509], ["P", 0.625, 0.872, 0.0442], ["P", 0.8903, 0.6215, 0.0381], ["Ga", 0.0018, 0.2556, 0.0074], ["Ga", 0.2612, 0.9877, 0.0012], ["Ga", 0.9965, 0.7484, 0.9837], ["Ga", 0.2816, 0.4881, 0.9856], ["Ga", 0.4985, 0.2737, 0.9861], ["Ga", 0.777, 0.9833, 0.0104], ["Ga", 0.4869, 0.7656, 0.0008], ["Ga", 0.7715, 0.4706, 0.0042], ["O", 0.8303, 0.1624, 0.5727], ["Ga", 0.1187, 0.1197, 0.6586], ["O", 0.6766, 0.5242, 0.7854], ["O", 0.7258, 0.8525, 0.8884], ["Ga", 0.5642, 0.8078, 0.9007], ["O", 0.1664, 0.9303, 0.7861], ["O", 0.9335, 0.6924, 0.9269], ["O", 0.7518, 0.555, 0.6955], ["O", 0.4532, 0.8873, 0.555], ["Ga", 0.0991, 0.5113, 0.7358], ["O", 0.9511, 0.1378, 0.6777], ["O", 0.8705, 0.8665, 0.9813], ["O", 0.3661, 0.867, 0.9773], ["O", 0.3559, 0.6606, 0.9073], ["Ga", 0.6784, 0.8517, 0.6796], ["O", 0.8733, 0.3467, 0.9841], ["O", 0.3977, 0.3296, 0.6526], ["Ga", 0.5561, 0.5347, 0.9376], ["O", 0.2622, 0.0735, 0.6292], ["O", 0.2573, 0.7257, 0.4943], ["O", 0.5781, 0.2726, 0.5379], ["O", 0.3373, 0.7829, 0.8121], ["Ga", 0.6546, 0.6197, 0.5054], ["Ga", 0.0352, 0.6405, 0.814], ["O", 0.8427, 0.7956, 0.6855], ["O", 0.0705, 0.1875, 0.7908], ["O", 0.4885, 0.5554, 0.4962], ["O", 0.9448, 0.9626, 0.7363], ["O", 0.2255, 0.255, 0.5379], ["Ga", 0.0565, 0.7841, 0.8918], ["Ga", 0.7275, 0.5507, 0.5885], ["O", 0.5553, 0.8092, 0.6408], ["Ga", 0.3758, 0.6654, 0.8503], ["O", 0.98, 0.9481, 0.9031], ["O", 0.979, 0.3712, 0.5582], ["O", 0.9731, 0.5099, 0.7812], ["Ga", 0.8871, 0.8381, 0.5069], ["Ga", 0.8222, 0.4339, 0.7802], ["Ga", 0.2388, 0.7861, 0.7648], ["O", 0.8016, 0.0354, 0.811], ["O", 0.9854, 0.4825, 0.4772], ["O", 0.375, 0.3437, 0.4636], ["O", 0.7508, 0.7623, 0.485], ["O", 0.8906, 0.3752, 0.6467], ["O", 0.9798, 0.1561, 0.9597], ["Ga", 0.8822, 0.6379, 0.6731], ["O", 0.7672, 0.9742, 0.6428], ["Ga", 0.3298, 0.864, 0.5151], ["O", 0.7691, 0.5971, 0.8588], ["Ga", 0.9144, 0.9611, 0.6765], ["Ga", 0.8051, 0.2115, 0.9525], ["O", 0.6299, 0.6734, 0.5635], ["O", 0.7276, 0.5269, 0.95], ["O", 0.1351, 0.7711, 0.9484], ["Ga", 0.3834, 0.4536, 0.693], ["Ga", 0.5013, 0.7593, 0.5889], ["O", 0.0662, 0.2036, 0.8771], ["Ga", 0.2504, 0.6481, 0.6205], ["O", 0.2047, 0.8749, 0.8792], ["O", 0.7546, 0.7796, 0.7847], ["Ga", 0.7863, 0.7625, 0.8405], ["O", 0.1713, 0.4904, 0.6135], ["O", 0.1385, 0.6298, 0.8609], ["Ga", 0.0739, 0.0817, 0.9187], ["Ga", 0.629, 0.6019, 0.7352], ["O", 0.7956, 0.341, 0.7326], ["Ga", 0.9656, 0.7339, 0.582], ["Ga", 0.3654, 0.5434, 0.5345], ["O", 0.3942, 0.8979, 0.462], ["Ga", 0.6791, 0.3976, 0.6819], ["Ga", 0.9218, 0.2905, 0.8676], ["O", 0.9581, 0.7692, 0.8402], ["O", 0.8649, 0.6267, 0.6127], ["O", 0.6547, 0.5841, 0.4466], ["Ga", 0.6067, 0.5457, 0.8398], ["Ga", 0.7018, 0.1711, 0.5185], ["O", 0.1309, 0.6627, 0.7654], ["O", 0.6462, 0.2833, 0.9567], ["O", 0.2959, 0.1021, 0.8564], ["O", 0.2264, 0.0543, 0.9453], ["O", 0.5714, 0.443, 0.8868], ["Ga", 0.1535, 0.381, 0.5664], ["O", 0.2723, 0.4687, 0.7407], ["Ga", 0.1855, 0.2219, 0.8308], ["Ga", 0.4223, 0.7621, 0.68], ["O", 0.5607, 0.7077, 0.9502], ["O", 0.664, 0.0212, 0.5453], ["Ga", 0.1385, 0.48, 0.8887], ["Ga", 0.3938, 0.1598, 0.6495], ["O", 0.5493, 0.7031, 0.855], ["Ga", 0.796, 0.9322, 0.7663], ["Ga", 0.8816, 0.4015, 0.5112], ["Ga", 0.1962, 0.9121, 0.6105], ["O", 0.9646, 0.4446, 0.8882], ["O", 0.5766, 0.1868, 0.8485], ["O", 0.6407, 0.4372, 0.6201], ["O", 0.3958, 0.1077, 0.5154], ["Ga", 0.3665, 0.0751, 0.9099], ["O", 0.6883, 0.9769, 0.7214], ["O", 0.4536, 0.0845, 0.6976], ["O", 0.7419, 0.048, 0.9561], ["O", 0.8215, 0.3115, 0.82], ["O", 0.567, 0.7448, 0.7157], ["O", 0.1602, 0.1259, 0.4629], ["O", 0.324, 0.8459, 0.7197], ["Ga", 0.5263, 0.3285, 0.5964], ["O", 0.1798, 0.4571, 0.9428], ["O", 0.9854, 0.7027, 0.5245], ["O", 0.1227, 0.6347, 0.4397], ["O", 0.6301, 0.1142, 0.4618], ["O", 0.9521, 0.9668, 0.4815], ["O", 0.0713, 0.3574, 0.7073], ["O", 0.2068, 0.9519, 0.547], ["O", 0.5414, 0.4645, 0.7131], ["O", 0.4297, 0.5312, 0.8185], ["Ga", 0.9166, 0.2848, 0.7], ["Ga", 0.616, 0.1303, 0.714], ["O", 0.4448, 0.4394, 0.9697], ["Ga", 0.3182, 0.4262, 0.7964], ["O", 0.0528, 0.9649, 0.6396], ["O", 0.1191, 0.7494, 0.6019], ["O", 0.3987, 0.0142, 0.7864], ["Ga", 0.0633, 0.4274, 0.6522], ["O", 0.6018, 0.1887, 0.7687], ["O", 0.2015, 0.5067, 0.5279], ["O", 0.438, 0.9207, 0.8986], ["Ga", 0.5969, 0.2714, 0.8994], ["Ga", 0.2921, 0.8082, 0.9262], ["Ga", 0.5, 0.0509, 0.5581], ["O", 0.0916, 0.2625, 0.6216], ["O", 0.3184, 0.8132, 0.6333], ["O", 0.8062, 0.2671, 0.4852], ["O", 0.3998, 0.3962, 0.5635], ["O", 0.8745, 0.8718, 0.5654], ["O", 0.7856, 0.2316, 0.895], ["O", 0.5003, 0.1551, 0.6042], ["Ga", 0.8484, 0.5585, 0.9091], ["Ga", 0.3347, 0.0144, 0.7318], ["O", 0.7585, 0.5012, 0.5328], ["O", 0.3484, 0.6061, 0.6692], ["O", 0.0377, 0.5808, 0.6837], ["Ga", 0.4641, 0.161, 0.8042], ["Ga", 0.0735, 0.052, 0.7592], ["Ga", 0.7866, 0.0031, 0.5872], ["Ga", 0.2156, 0.1001, 0.5188], ["Ga", 0.8304, 0.9248, 0.9271], ["Ga", 0.2846, 0.942, 0.831], ["O", 0.1868, 0.084, 0.714], ["O", 0.3728, 0.6525, 0.5778], ["O", 0.1993, 0.3949, 0.8404], ["O", 0.3364, 0.2613, 0.7931], ["Ga", 0.1065, 0.6142, 0.4976], ["O", 0.4508, 0.2061, 0.9287], ["Ga", 0.9263, 0.2662, 0.602], ["Ga", 0.4078, 0.2826, 0.5175], ["Ga", 0.7188, 0.1747, 0.8132], ["O", 0.6618, 0.2341, 0.6726]]}, "structure_after_r2scan": {"lattice_angstrom": [[10.9, 0.0, 0.0], [0.0, 10.9, 0.0], [0.0, 0.0, 31.572]], "sites_fractional": [["Ga", 0.0274, 0.0245, 0.4355], ["Ga", 0.2555, 0.2473, 0.4311], ["Ga", 0.011, 0.5136, 0.4213], ["Ga", 0.2518, 0.7475, 0.4338], ["Ga", 0.5025, 0.0058, 0.4368], ["Ga", 0.7303, 0.2245, 0.4304], ["Ga", 0.4924, 0.499, 0.4386], ["Ga", 0.7274, 0.726, 0.4269], ["P", 0.1282, 0.3682, 0.3875], ["P", 0.3805, 0.1235, 0.3891], ["P", 0.1316, 0.8822, 0.3915], ["P", 0.3778, 0.6236, 0.3912], ["P", 0.6176, 0.3701, 0.3921], ["P", 0.8813, 0.1245, 0.3906], ["P", 0.6217, 0.8779, 0.3904], ["P", 0.8717, 0.6285, 0.3841], ["Ga", 0.9983, 0.2487, 0.3446], ["Ga", 0.2528, 0.0014, 0.3459], ["Ga", 0.005, 0.7573, 0.3458], ["Ga", 0.2527, 0.5014, 0.3459], ["Ga", 0.5001, 0.2497, 0.3455], ["Ga", 0.7523, 0.9987, 0.3465], ["Ga", 0.4998, 0.7502, 0.3462], ["Ga", 0.7438, 0.4945, 0.3458], ["P", 0.125, 0.125, 0.3021], ["P", 0.375, 0.375, 0.3021], ["P", 0.125, 0.625, 0.3021], ["P", 0.375, 0.875, 0.3021], ["P", 0.625, 0.125, 0.3021], ["P", 0.875, 0.375, 0.3021], ["P", 0.625, 0.625, 0.3021], ["P", 0.875, 0.875, 0.3021], ["Ga", 0.0, 0.0, 0.2589], ["Ga", 0.25, 0.25, 0.2589], ["Ga", 0.0, 0.5, 0.2589], ["Ga", 0.25, 0.75, 0.2589], ["Ga", 0.5, 0.0, 0.2589], ["Ga", 0.75, 0.25, 0.2589], ["Ga", 0.5, 0.5, 0.2589], ["Ga", 0.75, 0.75, 0.2589], ["P", 0.125, 0.375, 0.2158], ["P", 0.375, 0.125, 0.2158], ["P", 0.125, 0.875, 0.2158], ["P", 0.375, 0.625, 0.2158], ["P", 0.625, 0.375, 0.2158], ["P", 0.875, 0.125, 0.2158], ["P", 0.625, 0.875, 0.2158], ["P", 0.875, 0.625, 0.2158], ["Ga", 0.0, 0.25, 0.1726], ["Ga", 0.25, 0.0, 0.1726], ["Ga", 0.0, 0.75, 0.1726], ["Ga", 0.25, 0.5, 0.1726], ["Ga", 0.5, 0.25, 0.1726], ["Ga", 0.75, 0.0, 0.1726], ["Ga", 0.5, 0.75, 0.1726], ["Ga", 0.75, 0.5, 0.1726], ["P", 0.125, 0.125, 0.1295], ["P", 0.375, 0.375, 0.1295], ["P", 0.125, 0.625, 0.1295], ["P", 0.375, 0.875, 0.1295], ["P", 0.625, 0.125, 0.1295], ["P", 0.875, 0.375, 0.1295], ["P", 0.625, 0.625, 0.1295], ["P", 0.875, 0.875, 0.1295], ["Ga", 0.0049, 0.9952, 0.088], ["Ga", 0.2543, 0.2471, 0.0846], ["Ga", 0.0062, 0.4988, 0.0838], ["Ga", 0.2431, 0.7544, 0.0841], ["Ga", 0.4976, 0.0045, 0.0853], ["Ga", 0.7424, 0.2556, 0.0883], ["Ga", 0.4951, 0.5041, 0.0855], ["Ga", 0.7544, 0.7432, 0.0844], ["P", 0.1398, 0.3745, 0.039], ["P", 0.3801, 0.1312, 0.0365], ["P", 0.1118, 0.8725, 0.0401], ["P", 0.3628, 0.6234, 0.0398], ["P", 0.614, 0.3732, 0.0448], ["P", 0.8747, 0.126, 0.0513], ["P", 0.6174, 0.8699, 0.0439], ["P", 0.8852, 0.6221, 0.0379], ["Ga", 0.9921, 0.2544, 0.0069], ["Ga", 0.2528, 0.9879, 0.0012], ["Ga", 0.984, 0.7498, 0.9831], ["Ga", 0.2691, 0.4867, 0.9871], ["Ga", 0.4891, 0.2721, 0.9871], ["Ga", 0.7679, 0.9848, 0.0113], ["Ga", 0.4747, 0.7655, 0.0005], ["Ga", 0.7642, 0.4715, 0.0049], ["O", 0.8165, 0.1659, 0.5724], ["Ga", 0.1, 0.1265, 0.6588], ["O", 0.6554, 0.5274, 0.7853], ["O", 0.7052, 0.8546, 0.8896], ["Ga", 0.5434, 0.8068, 0.9011], ["O", 0.1442, 0.938, 0.7862], ["O", 0.9162, 0.6949, 0.9265], ["O", 0.7259, 0.5631, 0.6945], ["O", 0.4348, 0.895, 0.5565], ["Ga", 0.0734, 0.5194, 0.737], ["O", 0.9314, 0.1443, 0.6783], ["O", 0.8585, 0.8679, 0.9814], ["O", 0.3537, 0.8661, 0.9764], ["O", 0.3375, 0.6693, 0.9042], ["Ga", 0.6575, 0.8583, 0.6799], ["O", 0.8624, 0.3457, 0.9847], ["O", 0.339, 0.3335, 0.6609], ["Ga", 0.5455, 0.5297, 0.9394], ["O", 0.244, 0.0791, 0.6294], ["O", 0.2458, 0.7329, 0.4949], ["O", 0.5681, 0.275, 0.5344], ["O", 0.3144, 0.7869, 0.8101], ["Ga", 0.6403, 0.628, 0.5053], ["Ga", 0.0065, 0.6473, 0.8138], ["O", 0.8211, 0.8011, 0.686], ["O", 0.0504, 0.1939, 0.7912], ["O", 0.475, 0.5622, 0.496], ["O", 0.9236, 0.9678, 0.7364], ["O", 0.2068, 0.2628, 0.5373], ["Ga", 0.0362, 0.7882, 0.891], ["Ga", 0.7103, 0.5598, 0.5883], ["O", 0.5373, 0.812, 0.6415], ["Ga", 0.3628, 0.6736, 0.848], ["O", 0.9603, 0.9504, 0.9025], ["O", 0.9612, 0.3787, 0.5579], ["O", 0.9485, 0.5136, 0.7816], ["Ga", 0.8773, 0.8435, 0.5065], ["Ga", 0.7989, 0.4356, 0.7801], ["Ga", 0.211, 0.7929, 0.764], ["O", 0.7807, 0.0382, 0.8105], ["O", 0.9732, 0.4891, 0.4775], ["O", 0.365, 0.3467, 0.4629], ["O", 0.7407, 0.7676, 0.4851], ["O", 0.8733, 0.3811, 0.6462], ["O", 0.9672, 0.1567, 0.959], ["Ga", 0.8601, 0.6434, 0.6732], ["O", 0.7485, 0.9802, 0.6428], ["Ga", 0.3165, 0.8735, 0.5146], ["O", 0.7509, 0.5994, 0.8588], ["Ga", 0.895, 0.9674, 0.6765], ["Ga", 0.7928, 0.2127, 0.9526], ["O", 0.6113, 0.6808, 0.5635], ["O", 0.7157, 0.5271, 0.9509], ["O", 0.1183, 0.7767, 0.9469], ["Ga", 0.3529, 0.4612, 0.6969], ["Ga", 0.4816, 0.7652, 0.5897], ["O", 0.049, 0.2026, 0.8768], ["Ga", 0.2315, 0.6536, 0.621], ["O", 0.1839, 0.8825, 0.878], ["O", 0.7314, 0.7829, 0.7844], ["Ga", 0.761, 0.7664, 0.8408], ["O", 0.1485, 0.4988, 0.6127], ["O", 0.1096, 0.6348, 0.8605], ["Ga", 0.0593, 0.0796, 0.9184], ["Ga", 0.607, 0.6103, 0.7362], ["O", 0.7722, 0.3481, 0.7312], ["Ga", 0.9495, 0.7403, 0.5823], ["Ga", 0.3533, 0.5483, 0.5349], ["O", 0.3889, 0.9027, 0.4628], ["Ga", 0.6513, 0.4055, 0.6827], ["Ga", 0.9044, 0.2903, 0.8672], ["O", 0.9324, 0.7773, 0.8397], ["O", 0.8461, 0.6351, 0.6128], ["O", 0.6451, 0.5884, 0.4469], ["Ga", 0.5885, 0.5471, 0.8405], ["Ga", 0.6909, 0.1702, 0.5164], ["O", 0.0969, 0.6756, 0.7644], ["O", 0.6344, 0.2856, 0.9566], ["O", 0.2826, 0.1079, 0.8558], ["O", 0.2127, 0.0547, 0.9452], ["O", 0.5571, 0.4434, 0.8874], ["Ga", 0.1346, 0.3883, 0.5661], ["O", 0.2457, 0.4828, 0.7447], ["Ga", 0.1663, 0.2258, 0.8314], ["Ga", 0.4004, 0.7679, 0.6807], ["O", 0.543, 0.7036, 0.9494], ["O", 0.6455, 0.0274, 0.5466], ["Ga", 0.1181, 0.4873, 0.8897], ["Ga", 0.3715, 0.1743, 0.6501], ["O", 0.5357, 0.7092, 0.853], ["Ga", 0.7752, 0.9347, 0.766], ["Ga", 0.8657, 0.4094, 0.5105], ["Ga", 0.1795, 0.9195, 0.6108], ["O", 0.9459, 0.444, 0.8889], ["O", 0.5571, 0.1893, 0.8486], ["O", 0.625, 0.4416, 0.6188], ["O", 0.3791, 0.1144, 0.5166], ["Ga", 0.3516, 0.0773, 0.9096], ["O", 0.6682, 0.984, 0.7212], ["O", 0.4326, 0.0864, 0.6963], ["O", 0.7286, 0.0504, 0.9575], ["O", 0.8015, 0.3127, 0.8195], ["O", 0.5434, 0.7528, 0.7168], ["O", 0.1535, 0.1275, 0.462], ["O", 0.2981, 0.8518, 0.7191], ["Ga", 0.5293, 0.3308, 0.5894], ["O", 0.1674, 0.4689, 0.943], ["O", 0.9742, 0.7083, 0.525], ["O", 0.117, 0.6353, 0.44], ["O", 0.6267, 0.1138, 0.461], ["O", 0.9466, 0.9708, 0.4816], ["O", 0.0494, 0.3653, 0.7081], ["O", 0.1912, 0.9585, 0.5471], ["O", 0.5155, 0.4755, 0.713], ["O", 0.413, 0.5339, 0.8189], ["Ga", 0.8957, 0.2924, 0.6994], ["Ga", 0.5912, 0.1355, 0.7142], ["O", 0.4319, 0.4367, 0.9706], ["Ga", 0.2953, 0.4321, 0.7989], ["O", 0.0337, 0.9718, 0.6397], ["O", 0.1012, 0.7568, 0.6034], ["O", 0.3774, 0.0198, 0.7856], ["Ga", 0.0468, 0.4325, 0.6527], ["O", 0.5791, 0.1931, 0.769], ["O", 0.1894, 0.5121, 0.5281], ["O", 0.4201, 0.9228, 0.8971], ["Ga", 0.5824, 0.2707, 0.8999], ["Ga", 0.2738, 0.8136, 0.9249], ["Ga", 0.4821, 0.0578, 0.5595], ["O", 0.0733, 0.2681, 0.6215], ["O", 0.3031, 0.8196, 0.6325], ["O", 0.796, 0.2718, 0.485], ["O", 0.3915, 0.3995, 0.5629], ["O", 0.8591, 0.8777, 0.5649], ["O", 0.7697, 0.2291, 0.8947], ["O", 0.4783, 0.17, 0.6041], ["Ga", 0.8317, 0.5609, 0.909], ["Ga", 0.3135, 0.0199, 0.7311], ["O", 0.7426, 0.5081, 0.533], ["O", 0.3213, 0.6133, 0.6713], ["O", 0.0146, 0.5861, 0.684], ["Ga", 0.4412, 0.1654, 0.8053], ["Ga", 0.051, 0.0589, 0.7594], ["Ga", 0.7706, 0.0076, 0.5872], ["Ga", 0.1984, 0.1067, 0.5192], ["Ga", 0.8125, 0.9257, 0.9277], ["Ga", 0.2648, 0.9469, 0.8302], ["O", 0.1647, 0.0896, 0.7143], ["O", 0.3579, 0.6526, 0.5796], ["O", 0.1793, 0.3989, 0.8422], ["O", 0.3155, 0.2681, 0.7933], ["Ga", 0.0953, 0.6206, 0.4977], ["O", 0.439, 0.2044, 0.9293], ["Ga", 0.9095, 0.2731, 0.6014], ["Ga", 0.3897, 0.2878, 0.5169], ["Ga", 0.6973, 0.1768, 0.8132], ["O", 0.6277, 0.2436, 0.6727]]}, "definitions": "The barrier for holes is the channel's valence edge less the insulator's, and that for electrons is the insulator's conduction edge less the channel's. By our own rule, the glass's valence edge passes over one filled level for every 20 anions, which in oxides usually puts it 0.2 to 0.7 eV under the highest, and with nitrogen can put it further. Its conduction edge passes over up to as many empty levels that are spread over fewer than ten atoms.", "run_times": ["r²SCAN and HSE06 on the channel's crystal in our DFT code (8 atoms): 15 s on 16 vCPUs (AMD EPYC).", "melt, quench and vibrations of the glass with PET-MAD, 6 runs (125 atoms): 2,142 to 2,286 s each on 4 vCPUs (AMD EPYC).", "r²SCAN relaxation of the glass in our DFT code, 6 runs (125 atoms): 135 to 645 s each on 16 vCPUs (AMD EPYC, Intel Xeon).", "levels of the glass in our DFT code, once with HSE06 and twice with dielectric-dependent PBE0, 6 runs (125 atoms): 434 to 827 s each on 16 vCPUs (AMD EPYC).", "melt and quench of the insulator on the channel with PET-MAD, 10 runs (245 atoms): 880 to 1,503 s each on 16 vCPUs (AMD EPYC, Intel Xeon).", "r²SCAN relaxation of the stack in our DFT code, 10 runs (245 atoms): 191 to 496 s each on 16 vCPUs (AMD EPYC, Intel Xeon)."]}